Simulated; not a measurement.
{"formula": "AcScAu2Ge2", "space_group": "P-3m1", "property": "relaxed structure and formation energy", "method": {"name": "r²SCAN", "program": "our DFT code", "known_error": "On alloys and other crystals with few anions or none in our tests, it missed measured formation enthalpies by 0.05 eV per atom and volumes by 1.5% on average."}, "notes": ["A learned potential took the relaxation's first steps, and DFT finished it. No distortion of lower symmetry was looked for, except any that an order of spins or orbitals brings, so the crystal may be unstable against one.", "The values with spin–orbit coupling rest on a further run, with no atom moved. All the others leave it out. In our tests on six compounds, our DFT code and VASP differed by 0.01 eV per atom on average in the coupling's effect on the formation energy.", "The hull is built from a list of measured and predicted phases of these elements, in the same method. Most of those were relaxed by a learned potential and then loosely by DFT, which in a few left the potential's cell as it was.", "In our tests the cohesive energies of 22 transition metals missed by 0.4 eV per atom on average, and a compound carries its elements' errors in proportion.", "The states at the Fermi level are averaged over about 0.1 eV.", "The formation energy is relative to fcc Ac, hcp Sc (ferromagnetic in r²SCAN, unlike the real metal; the moments lower that metal by about 40 meV per Sc atom), fcc Au and diamond Ge.", "Our list of phases has no other structure of this formula, so none was compared.", "Actinium has no stable isotope, so this crystal is radioactive."], "values": {"formation_energy_eV_per_atom": -0.847, "energy_above_hull_meV_per_atom": 22, "cohesive_energy_eV_per_atom": 4.54, "band_gap_eV": 0.0, "states_at_fermi_level_per_eV_per_atom": 0.25, "unenhanced_sommerfeld_coefficient_mJ_per_K2_per_mol_of_atoms": 0.6, "density_g_per_cm3": 10.18, "volume_Å3_per_atom": 22.05, "magnetic_order": "none", "formation_energy_with_spin_orbit_eV_per_atom": -0.865, "band_gap_with_spin_orbit_eV": 0.0, "states_at_fermi_level_with_spin_orbit_per_eV_per_atom": 0.25, "dimensions_of_bonding": 3, "is_polar": false, "nearest_neighbours_Å": {"Au–Ge": 2.58, "Sc–Au": 2.94, "Ac–Ge": 3.31}, "neighbours": {"Ac": "6 Ge at 3.31 Å, 6 Au at 3.54 Å and 2 Sc at 3.89 Å", "Sc": "6 Au at 2.94 Å, 6 Ge at 3.13 Å and 2 Ac at 3.89 Å", "Au": "4 Ge (3 at 2.58 and 1 at 3.24 Å), 3 Sc at 2.94 Å and 3 Ac at 3.54 Å", "Ge": "4 Au (3 at 2.58 and 1 at 3.24 Å), 3 Sc at 3.13 Å and 3 Ac at 3.31 Å"}, "shortest_distances_of_other_pairs_Å": {"Au–Au": 3.86}, "lowest_mixture_of_other_formulas": [{"formula": "AcAuGe", "space_group": "P6_3/mmc", "share_of_atoms": 0.5, "formation_energy_eV_per_atom": -0.951, "structure_is_by_analogy": true}, {"formula": "ScAuGe", "space_group": "P6_3mc", "share_of_atoms": 0.5, "formation_energy_eV_per_atom": -0.786, "structure_is_from": "the Materials Project"}], "energy_above_that_mixture_meV_per_atom": 22}, "structure": {"cell": {"a": 4.432, "c": 7.779}, "sites": [["Ac", "1a", 0, 0, 0], ["Sc", "1b", 0, 0, 0.5], ["Au", "2d", "1/3", "2/3", 0.3144], ["Ge", "2d", "1/3", "2/3", 0.7309]], "relaxed_in": "r²SCAN", "before_relaxation": {"source": "a calculated one from the Alexandria database", "space_group": "P-3m1", "cell": {"a": 4.484, "c": 7.692}, "sites": [["Ac", "1a", 0, 0, 0], ["Sc", "1b", 0, 0, 0.5], ["Au", "2d", "1/3", "2/3", 0.3165], ["Ge", "2d", "1/3", "2/3", 0.7317]]}}, "notes_on_the_results": {"notes": ["No lower state came from starting with parallel or opposed spins.", "Its electrons could fill whole bands, but these overlap the next by at least 1.36 eV."]}, "run_times": {"relaxation_and_ground_state": ["The learned potential PET-MAD, first guess at the structure, which DFT may not use (6 atoms): 16 s on 4 vCPUs (AMD EPYC).", "Our DFT code, r²SCAN single point, 7 runs: from 15 s (6 atoms, 288 k-points, light settings) to 73 s (12 atoms, 144 k-points, spin-polarised, light settings) on 4 vCPUs (Intel Xeon), summing to 5.2 min.", "Our DFT code, r²SCAN single point, 2 runs (12 atoms, 144 k-points, spin-polarised, light settings): 42 to 49 s each on 16 vCPUs (Intel Xeon).", "Our DFT code, r²SCAN relaxation (6 atoms, 375 k-points, 5 steps): 83 s on 4 vCPUs (Intel Xeon).", "Our DFT code, r²SCAN single point with band energies (6 atoms, 375 k-points, bands at 202 k-points): 53 s on 4 vCPUs (Intel Xeon).", "Our DFT code, r²SCAN single point with density of states (6 atoms, 196 k-points, 1,568-point k-mesh for the density of states): 38 s on 4 vCPUs (Intel Xeon).", "Our DFT code, r²SCAN+SOC single point with density of states (6 atoms, 196 k-points, 1,568-point k-mesh for the density of states): 27 s on 16 vCPUs (AMD EPYC).", "Together these used 65 vCPU-minutes."]}}